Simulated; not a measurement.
{"formula": "Cr3Te4", "space_group": "C2/m", "property": "band gap", "method": {"name": "HSE06, without phonons or spin–orbit coupling", "program": "dft"}, "notes": ["HSE06 exaggerates a metal's splitting of the spins, and can make a half-metal of one that really has no such gap, or no moments.", "The calculation keeps the crystal's symmetry, so it could miss a gap that needs orbitals or charges to order, or atoms to pair.", "The remaining notes are on the crystal's structure and ground state.", "r²SCAN+rVV10 can give a metal moments that are too large, or that the real one lacks, and can choose the wrong order.", "r²SCAN's large moments on Cr made several metals' volumes over 5% too large in our tests."], "caution": "Some of these results are doubtful; see the notes after them.", "structure": {"cell": {"a": 14.121, "b": 3.978, "c": 6.935, "beta": 118.01}, "sites": [["Cr", "2a", 0, 0, 0], ["Cr", "4i", 0.2591, 0, 0.2777], ["Te", "4i", 0.1209, 0, 0.4532], ["Te", "4i", 0.367, 0, 0.0268]], "relaxed_in": "r²SCAN+rVV10", "starting_structure": "a calculated one from the Materials Project"}, "values": {"band_gap_eV": 0.0, "gap_of_one_spin_eV": 1.09}, "ground_state": {"method": "r²SCAN+rVV10", "program": "dft", "energy_above_hull_meV_per_atom": 0, "band_gap_eV": 0.0, "band_gap_with_spin_orbit_eV": 0.0, "magnetic_order": "ferromagnetic"}, "notes_on_the_results": {"notes": ["It is a half-metal in HSE06: the minority spin has a gap of 1.09 eV, with the Fermi level about 0.2 eV above the gap's lower edge.", "In r²SCAN+rVV10 it isn't a half-metal."], "on_the_method": {"known_error": "In our tests HSE06 and r²SCAN disagreed on which magnets are half-metals, as on Co₂MnSi and Co₂FeSi, and we have no test of one spin's gap against measurement."}}, "run_times": {"this_property": ["HSE06 single point with band energies, 2 runs (7 atoms, 108 k-points, bands at 10 k-points, spin-polarised): 4.3 to 5.0 min each on 16 vCPUs (AMD EPYC).", "PBEsol+U single point, 6 runs (7 atoms, 16 k-points, spin-polarised): 3 to 6 s each on 4 vCPUs (AMD EPYC), summing to 29 s.", "PBEsol+U search for the lowest filling of the orbitals (7 atoms, 16 k-points, spin-polarised, light settings): 4 s on 4 vCPUs (AMD EPYC).", "Together these used 2.5 vCPU-hours."]}}